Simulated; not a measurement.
{"formula": "Sr3Rh2Pd2Sb4", "space_group": "P-3m1", "property": "relaxed structure and formation energy", "method": {"name": "r²SCAN+rVV10", "program": "dft"}, "notes": ["A learned potential took the relaxation's first steps, and DFT finished it. No distortion of lower symmetry was looked for, except any that an order of spins or orbitals brings, so the crystal may be unstable against one.", "The values with spin–orbit coupling rest on a further run, with no atom moved. All the others leave it out.", "The hull is built from a list of measured and predicted phases of these elements, in the same method. Most of those were relaxed by a learned potential and then loosely by DFT, which in a few left the potential's cell as it was.", "In our tests the cohesive energies of 22 transition metals missed by 0.4 eV per atom on average, and a compound carries its elements' errors in proportion.", "The states at the Fermi level are averaged over about 0.1 eV.", "A label such as Sr1 counts that element's sites, in the structure's order.", "Our list of phases has no other structure of this formula, so none was compared."], "values": {"formation_energy_eV_per_atom": -0.819, "energy_above_hull_meV_per_atom": 82, "cohesive_energy_eV_per_atom": 4.23, "band_gap_eV": 0.0, "states_at_fermi_level_per_eV_per_atom": 0.5, "unenhanced_sommerfeld_coefficient_mJ_per_K2_per_mol_of_atoms": 1.18, "density_g_per_cm3": 6.81, "volume_Å3_per_atom": 25.92, "magnetic_order": "none", "formation_energy_with_spin_orbit_eV_per_atom": -0.815, "band_gap_with_spin_orbit_eV": 0.0, "states_at_fermi_level_with_spin_orbit_per_eV_per_atom": 0.51, "dimensions_of_bonding": 3, "is_polar": false, "nearest_neighbours_Å": {"Rh–Sb": 2.54, "Pd–Sb": 2.57, "Sr–Sb": 3.39}, "neighbours": {"Sr1": "6 Sb at 3.45 Å and 6 Pd at 3.48 Å", "Sr2": "6 Sb (3 at 3.39 and 3 at 3.43 Å), 3 Pd at 3.39 Å and 3 Rh at 3.76 Å", "Rh": "4 Sb (1 at 2.54 and 3 at 2.63 Å), 3 Rh at 3.26 Å and 3 Sr at 3.76 Å", "Pd": "3 Sb at 2.57 Å and 6 Sr (3 at 3.39 and 3 at 3.48 Å)", "Sb1": "3 Pd at 2.57 Å and 6 Sr (3 at 3.43 and 3 at 3.45 Å)", "Sb2": "4 Rh (1 at 2.54 and 3 at 2.63 Å) and 3 Sr at 3.39 Å"}, "lowest_mixture_of_other_formulas": [{"formula": "SrPdSb", "space_group": "P-6m2", "share_of_atoms": 0.545, "formation_energy_eV_per_atom": -1.0, "structure_is_by_analogy": true}, {"formula": "SrRh2Sb2", "space_group": "P4/nmm", "share_of_atoms": 0.455, "formation_energy_eV_per_atom": -0.783, "structure_is_from": "OQMD"}], "energy_above_that_mixture_meV_per_atom": 82}, "structure": {"cell": {"a": 4.451, "c": 16.618}, "sites": [["Sr", "1a", 0, 0, 0], ["Sr", "2c", 0, 0, 0.2744], ["Rh", "2d", "1/3", "2/3", 0.4398], ["Pd", "2d", "1/3", "2/3", 0.8588], ["Sb", "2d", "1/3", "2/3", 0.1381], ["Sb", "2d", "1/3", "2/3", 0.5926]], "relaxed_in": "r²SCAN+rVV10", "before_relaxation": {"source": "a calculated one from the Alexandria database", "space_group": "P-3m1", "cell": {"a": 4.499, "c": 16.782}, "sites": [["Sr", "1a", 0, 0, 0], ["Sr", "2c", 0, 0, 0.276], ["Rh", "2d", "1/3", "2/3", 0.4387], ["Pd", "2d", "1/3", "2/3", 0.8576], ["Sb", "2d", "1/3", "2/3", 0.138], ["Sb", "2d", "1/3", "2/3", 0.5916]]}}, "notes_on_the_results": {"notes": ["The formation energy is relative to fcc Sr (ferromagnetic in r²SCAN+rVV10, unlike the real metal; the moments lower that metal by about 8 meV per Sr atom), fcc Rh, fcc Pd (ferromagnetic in r²SCAN+rVV10, unlike the real metal; the moments lower that metal by about 10 meV per Pd atom) and rhombohedral Sb.", "No lower state came from starting with parallel or opposed spins."], "on_the_method": {"known_error": "On compounds with a large volume per atom in our tests, it missed measured formation enthalpies by 0.06 eV per atom and volumes by 1.7% on average. Its competing phases and elements may have used any of our builds. Put on one zero, their energies agreed within 0.13 meV per atom in nine of ten, but about one magnetic run in fifty ended in another state."}}, "run_times": {"relaxation_and_ground_state": ["The learned potential PET-MAD, first guess at the structure, which DFT may not use (11 atoms): 18 s on 4 vCPUs (Intel Xeon).", "r²SCAN+rVV10 single point, 3 runs (11 atoms): from 11 s (144 k-points, light settings) to 15 s (256 k-points, light settings) on 4 vCPUs (AMD EPYC), summing to 39 s.", "r²SCAN+rVV10 single point, 8 runs: from 7 s (11 atoms, 144 k-points, spin-polarised, light settings) to 46 s (22 atoms, 128 k-points, spin-polarised, light settings) on 16 vCPUs (AMD EPYC), summing to 2.1 min.", "r²SCAN+rVV10 relaxation, 2 runs (11 atoms): 12 s (225 k-points, 5 steps) and 14 s (363 k-points, 4 steps) on 16 vCPUs (AMD EPYC).", "r²SCAN+rVV10 single point with band energies (11 atoms, 225 k-points, bands at 111 k-points): 14 s on 16 vCPUs (AMD EPYC).", "r²SCAN+rVV10 single point with density of states (11 atoms, 98 k-points, 784-point k-mesh for the density of states): 12 s on 16 vCPUs (AMD EPYC).", "r²SCAN+rVV10+SOC single point with density of states (11 atoms, 98 k-points, 784-point k-mesh for the density of states): 33 s on 16 vCPUs (AMD EPYC).", "Together these used 61 vCPU-minutes."]}}